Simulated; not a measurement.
{"formula": "Y3O4Br", "space_group": "Cmcm", "property": "large polarons", "method": {"name": "r²SCAN, by Fröhlich's model and Feynman's solution of it, from the band masses, the Born charges and the vibrations at Γ", "program": "dft", "known_error": "In our tests on six simple semiconductors and halides, the electrons' coupling lay within 20% of the value that follows from measurements in five (listed by Devreese, arXiv:cond-mat/0004497) and was half of it in CuCl (whose measured phonon we took from memory), and holes, edges of d or f bands and compounds of Pb, Bi or Po weren't tested."}, "notes": ["Spin–orbit coupling is left out. Where an edge is made of the levels of Br, other than s levels, it can change that carrier's mass severalfold, and the other values change with the mass.", "Masses are in electron masses, at the polar phonons' energy from each band edge, and α is the Fröhlich coupling. The model leaves out short-range forces, which can trap a carrier whatever its α.", "Here k is in the reciprocal vectors of the cell that is given.", "The remaining notes are on the crystal's structure and ground state.", "The gap in r²SCAN is typically 20 to 30% too narrow, by our tests."], "structure": {"cell": {"a": 4.064, "b": 11.721, "c": 11.616}, "sites": [["Y", "4c", 0, 0.3819, 0.25], ["Y", "8f", 0, 0.3141, 0.603], ["O", "4c", 0, 0.5666, 0.25], ["O", "4c", 0, 0.809, 0.25], ["O", "8f", 0, 0.27, 0.0896], ["Br", "4a", 0, 0, 0]], "relaxed_in": "r²SCAN", "starting_structure": "a calculated one from the Materials Project"}, "values": {"electron_frohlich_coupling": 2.35, "electron_polaron_binding_meV": 115, "electron_polaron_mass_m_e": 0.78, "hole_frohlich_coupling": 4.9, "hole_polaron_binding_meV": 249, "hole_polaron_mass_m_e": 8.9, "mean_longitudinal_polar_phonon_meV": 47}, "ground_state": {"method": "r²SCAN", "program": "dft", "energy_above_hull_meV_per_atom": 0, "magnetic_order": "none"}, "notes_on_the_results": {"notes": ["ε∞ is 3.78 and ε₀ is 13.0, and 1/ε∞ − 1/ε₀, as a mean over directions, is 0.186. The longitudinal polar modes that screen most lie between 10 and 77 meV. One mean stands for them only roughly.", "Electrons, at Γ: the conductivity mass is 0.48, and α uses ⟨√m⟩² = 0.47. Summed over the polar modes, α is 2.35, and with a mean phonon of 47 meV the length √(ħ/2mω) is 13.0 Å. The polaron is bound by 115 meV, and its mass is 0.78. Another valley at the zone-boundary point k = (0, 1, 0), 0.10 eV further from the gap, is left out.", "Holes, at Γ: the conductivity mass is 2.2, and α uses ⟨√m⟩² = 2.1. Summed over the polar modes, α is 4.90, and with a mean phonon of 47 meV the length √(ħ/2mω) is 6.3 Å. The polaron is bound by 249 meV, and its mass is 8.9. By direction and band, the masses run from about 1.2 to 4.1 or more, so one mass stands for them only roughly. The band is no ellipsoid, and by a rough estimate its warping could change the polaron's mass by a tenth to a fifth.", "Each band within 0.12 eV of an edge is calculated out to 0.4 Å⁻¹ from it, and interpolated smoothly between the calculated directions. The conductivity mass is from the carriers' mean squared speed in those bands, by Boltzmann's weights. Their kT is set to two fifths of the phonons' energy, so that a parabolic band's current would be carried at that energy.", "For the coupling and the range of masses, a band is taken as a parabola in each direction, which understates α and the polaron's mass where it flattens further out. Where it doesn't reach the phonons' energy, the parabola is fitted where it comes nearest to that, and is rough. In the coupling, a split-off band counts by its Boltzmann factor at 300 K, or is left out if it's over 0.04 eV away and flat in some direction. A polaron's mass is the conductivity mass times the factor that Feynman's whole solution gives for the ellipsoid that best fits its band."]}, "run_times": {"this_property": ["r²SCAN DFPT Γ-point phonons, permittivity and Born charges with their ground state (16 atoms, 40 k-points, further k-points of its own for the field's response): 46 s on 16 vCPUs (AMD EPYC).", "r²SCAN single point with band energies (16 atoms, 40 k-points, bands at 56 k-points): 7 s on 16 vCPUs (AMD EPYC).", "r²SCAN single point with band energies, 3 runs (16 atoms, 40 k-points, bands at 4 k-points): 7 to 10 s each on 4 vCPUs (AMD EPYC), summing to 27 s.", "Together these used 16 vCPU-minutes."]}}